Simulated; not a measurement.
{"title": "On β-PbF₂(111), one Pb atom takes 2 CH₃ in exchange for the surface's halide", "sort": "ligand exchange", "process": "A model of a step in thermal atomic layer etching. Materials and reagents are varied systematically, so this pair needn't be a known or workable etch.", "surface": "β-PbF₂(111). The reacting atom is one of the top Pb atoms, chosen for its low coordination. It starts with 7 F as neighbours, of which no F is terminal.", "notation": "Each energy is that of its equation's right side less the left, so it's negative where energy is released. What isn't in square brackets is a gas.", "series": [{"series": "On fluorides and fluorinated surfaces, a metal atom takes 2 CH₃ in exchange for the surface's halide", "what_changes": "the surface", "here": "β-PbF₂(111)"}, {"series": "On the (111) face of a fluorite difluoride, a metal atom takes 2 CH₃ in exchange for the surface's halide", "what_changes": "the compound", "here": "PbF₂"}, {"series": "On β-PbF₂(111), one Pb atom takes 2 of an anionic ligand in exchange for the surface's halide", "what_changes": "the ligand", "here": "CH₃"}, {"series": "On β-PbF₂(111), one Pb atom takes one CH₃ after another", "what_changes": "their number", "here": 2}, {"series": "On fluorides and fluorinated surfaces, a metal atom takes as many CH₃ as its valence", "what_changes": "the surface", "here": "β-PbF₂(111)"}], "method": {"slab": "The slab was cut from the crystal, at r²SCAN+rVV10's lattice, as a stoichiometric and nonpolar one whose ending the learned potential PET-MAD chose. Both its sides were relaxed in r²SCAN+rVV10 before its lowest atoms were held. For this record DFT relaxed all but the 18 held atoms of the slab's 81 (Pb₂₇F₅₄), in a periodic cell of 12.50 by 12.50 Å at 60° (1.35 nm²) that is 27.5 Å high.", "dft": "Plane-wave PAW DFT in our DFT code, with a cutoff of 570 eV (around which the plane waves fade out), the Γ point alone, Gaussian smearing of 0.02 eV and a dipole correction. Each gas is one molecule in a box, at the same cutoff. Structures were converged on r²SCAN+rVV10's own forces, to 0.03 eV/Å unless a doubt says otherwise, by our optimiser, in which a learned potential only chooses the next point. Each energy is then a single point with a search for lower electronic states, magnetic ones included. The values in HSE06-D3(BJ), rev-vdW-DF2, RPBE and ωB97M-V are such single points on r²SCAN+rVV10's structures, and not those methods' own minima or saddles. RPBE has no dispersion term, so can put a state that dispersion binds, as it does a large adsorbed molecule, far too high.", "search": "Each changed surface was searched with the potential PET-MAD-S 1.6, learned from r²SCAN without spin, with D3(BJ) added, in 144 to 528 relaxations from random starts, short hot dynamics, ligands placed anew and hops of anions. Only forms in which every ligand is whole and bonded to the reacting atom, and no other metal atom has moved by over 1.6 Å, were counted. Those counts include a deeper search, from new starts and with more moves of anions, for the surface with 2 CH₃ on its Pb atom and 2 F fewer and the surface without its Pb atom and 2 F. The vacancy was also searched without the limit on moves, which gained 0.1 eV at most. More starts were then made from these states' forms and their relatives' (with other ligands, or more or fewer, on this slab or a like one), and most were first relaxed and ranked with a second learned potential. Such a start led DFT to the given form of [the surface with 2 CH₃ on its Pb atom and 2 F fewer]. This record's counts and times leave out that ranking, and the starts that weren't kept. Molecules' shapes and spins were searched with the learned potential OrbMol-v2. DFT relaxed the lowest one or few of each, and its own lowest is given. A lower form may exist.", "crystal": "The bulk crystal is PbF₂ in the space group Fm-3m, relaxed in r²SCAN+rVV10, with a 6×6×6 mesh of k-points."}, "known_errors": ["This sort missed our check against the temperatures at which chlorosilanes and TiCl₄ begin to etch fluoride powders, which tests only an order. Over 17 cases, the energy of an atom's whole removal from one flat face in r²SCAN+rVV10 put 28 of 38 like pairs (74%) in the measured order, where the mark was 75% and chance gives 50%. Those cases rest on seven slabs, and no other ligand or sort of surface was tested.", "A search with twice the effort and another seed led DFT to a form of one of the changed surfaces over 0.1 eV lower in 11 of 46 repeated cases (by up to 1.33 eV). Those repeats were made without any deeper search. On halides, slabs with 1.5 to 2.1 times the atoms changed 12 cases' energies by 0.076 eV on average (2.1% of their mean size), and by at most 0.22. VASP, on the same structures and where it found the same total moments, changed 26 cases' energies by 0.035 eV on average (1.3% of their mean size), and by at most 0.18. A finer k-mesh changed 24 cases' energies by 0.007 eV on average (0.2% of their mean size), and by at most 0.08.", "With two or more ligands on the atom, one search alone can miss a far lower form. ", "Molecules and crystals passed our check of the changes between like cases, against measured or tabulated enthalpies, which include the vibrations that these energies lack. r²SCAN+rVV10's mean errors, with their shares of the enthalpies' mean size, were 0.17 eV (5%) for 19 sublimations of halides, 0.10 eV (9%) for 13 gaseous dimers and adducts, 0.31 eV (33%) for 9 gas reactions that each exchange two to four F for Cl (half of it from InF₃ alone) and 0.33 eV (35%) for 4 reactions that form gaseous acetylacetonates. In the first two groups its values mostly lie above the enthalpies. On r²SCAN+rVV10's structures the four shares were 4, 8, 50 and 52% in HSE06-D3(BJ); 11, 10, 39 and 46% in rev-vdW-DF2; 43, 42, 41 and 53% in RPBE; 4, 5, 35 and 24% in ωB97M-V.", "Energies are electronic ones, extrapolated to no smearing, with no zero-point, thermal or entropy terms and no spin–orbit coupling. They hold for this slab and coverage, and the slab's size wasn't varied for this case.", "These are differences between minima. No barrier was calculated, nor any decomposition of the ligands, and each gas is the one written molecule, though some would condense or form larger ones."], "doubts": ["Some of these results are doubtful; see the notes after them."], "values": [{"quantity": "energy to take up the last ligand from its acid", "definition": "[the surface with 1 CH₃ on its Pb atom and 1 F fewer] + CH₄ → [the surface with 2 CH₃ on its Pb atom and 2 F fewer] + HF", "eV": {"r²SCAN+rVV10": 2.59, "HSE06-D3(BJ)": 2.06, "ωB97M-V": 2.51}}, {"quantity": "energy for the atom to leave with its ligands", "definition": "[the surface with 2 CH₃ on its Pb atom and 2 F fewer] → [the surface without its Pb atom and 2 F] + Pb(CH₃)₂", "eV": {"r²SCAN+rVV10": 1.07, "ωB97M-V": 1.02}}, {"quantity": "energy for the atom to leave as its plain halide", "definition": "[the starting surface] → [the surface without its Pb atom and 2 F] + PbF₂", "eV": {"r²SCAN+rVV10": 2.88, "HSE06-D3(BJ)": 3.24, "rev-vdW-DF2": 3.33, "RPBE": 2.96, "ωB97M-V": 2.92}, "agreement": "The 4 methods with dispersion agree on the sign, and span 0.45 eV, or 16% of r²SCAN+rVV10's value. RPBE, without dispersion, has the same sign as r²SCAN+rVV10."}, {"quantity": "energy of the whole removal from this site", "definition": "[the starting surface] + 2 CH₄ → [the surface without its Pb atom and 2 F] + Pb(CH₃)₂ + 2 HF", "eV": {"r²SCAN+rVV10": 5.95, "HSE06-D3(BJ)": 6.0, "rev-vdW-DF2": 6.38, "RPBE": 6.02, "ωB97M-V": 5.81}, "agreement": "The 4 methods with dispersion agree on the sign, and span 0.57 eV, or 10% of r²SCAN+rVV10's value. RPBE, without dispersion, has the same sign as r²SCAN+rVV10."}, {"quantity": "energy of the whole removal from the bulk crystal", "definition": "[one Pb atom's share of the bulk crystal] + 2 CH₄ → Pb(CH₃)₂ + 2 HF", "eV": {"r²SCAN+rVV10": 5.69, "HSE06-D3(BJ)": 5.25, "rev-vdW-DF2": 5.35, "RPBE": 4.49, "ωB97M-V": 5.44}, "agreement": "The 4 methods with dispersion agree on the sign, and span 0.44 eV, or 8% of r²SCAN+rVV10's value. RPBE, without dispersion, has the same sign as r²SCAN+rVV10."}, {"quantity": "energy to take up the last ligand from another reagent", "definition": "[the surface with 1 CH₃ on its Pb atom and 1 F fewer] + Al(CH₃)₃ → [the surface with 2 CH₃ on its Pb atom and 2 F fewer] + AlF(CH₃)₂", "eV": {"r²SCAN+rVV10": 0.42, "HSE06-D3(BJ)": 0.02, "rev-vdW-DF2": 0.05, "ωB97M-V": 0.39}}, {"quantity": "energy of the whole removal from this site by that reagent", "definition": "[the starting surface] + 2 Al(CH₃)₃ → [the surface without its Pb atom and 2 F] + Pb(CH₃)₂ + 2 AlF(CH₃)₂", "eV": {"r²SCAN+rVV10": 1.61, "HSE06-D3(BJ)": 1.92, "rev-vdW-DF2": 2.17, "RPBE": 1.9, "ωB97M-V": 1.58}, "agreement": "The 4 methods with dispersion agree on the sign, and span 0.59 eV, or 37% of r²SCAN+rVV10's value. RPBE, without dispersion, has the same sign as r²SCAN+rVV10."}], "notes": ["With 1 CH₃, 4 of the surface's own F have gone to new sites, and that state's energy includes this, on which the methods can differ much.", "With 2 CH₃, 1 of the surface's own F has gone to a new site, and that state's energy includes this, on which the methods can differ much."], "states": {"about": "All of these are r²SCAN+rVV10's, unless a key names another method. An atom's number is its place in the cell, and a bonded neighbour is any atom within about 1.3 times the sum of the covalent radii. A slab's gap and edges are those of the whole thin slab at its k-points, surface states and underside included, so they aren't the material's own. Where a molecule has no bound empty level, its LUMO is a state of its box. The dipole is the whole cell's, and is positive where its positive end is on top. Numbers differ from state to state. Positions are those of the reacting atom, its ligands and their bonded neighbours, or of the atoms around a vacancy, with the vacuum along +z.", "each": [{"state": "the starting surface", "formula": "Pb₂₇F₅₄", "bonded_neighbours_Å": {"Pb26": "F46 2.46, F64 2.48, F66 2.49, F72 2.50, F51 2.57, F37 2.57, F59 2.57"}, "bonds_that_tie_it_to_the_surface_Å": {"Pb26": [2.46, 2.48, 2.49, 2.5, 2.57, 2.57, 2.57]}, "bader_charges_e": {"Pb26": 1.61}, "gap_eV": {"r²SCAN+rVV10": 4.77, "HSE06-D3(BJ)": 5.63}, "band_edges_from_the_vacuum_eV": {"r²SCAN+rVV10": {"highest_filled": -6.68, "lowest_empty": -1.91}, "HSE06-D3(BJ)": {"highest_filled": -7.22, "lowest_empty": -1.59}}, "dipole_e_Å": 0.02, "positions_Å": "Pb26 4.16 7.22 13.39; F37 2.08 8.42 12.50; F46 4.16 7.21 10.93; F51 6.25 8.42 12.49; F59 4.17 4.81 12.49; F64 4.16 9.62 14.04; F66 2.08 6.01 14.03; F72 6.25 6.01 14.04"}, {"state": "the surface with 1 CH₃ on its Pb atom and 1 F fewer", "formula": "Pb₂₇CH₃F₅₃", "other_starts_relaxed_by_dft_lie_higher_by_eV": [0.2, 0.3, 0.36], "bonded_neighbours_Å": {"Pb26": "C81 2.28, F66 2.41, F71 2.42, F37 2.58, F51 2.58"}, "bonds_that_tie_it_to_the_surface_Å": {"Pb26": [2.41, 2.42, 2.58, 2.58]}, "ligands'_bonds_to_metal_atoms_Å": ["CH₃: C81–Pb26 2.28"], "rise_from_its_starting_place_Å": -0.46, "bader_charges_e": {"Pb26": 1.23, "sum over the ligands": -0.39}, "gap_eV": {"r²SCAN+rVV10": 3.48, "HSE06-D3(BJ)": 3.96}, "dipole_e_Å": 0.32}, {"state": "the surface with 2 CH₃ on its Pb atom and 2 F fewer", "formula": "Pb₂₇C₂H₆F₅₂", "other_starts_relaxed_by_dft_lie_higher_by_eV": [0.1, 0.23, 0.23], "bonded_neighbours_Å": {"Pb26": "C80 2.28, C84 2.35, F63 2.47, F70 2.49, Pb20 3.24"}, "bonds_that_tie_it_to_the_surface_Å": {"Pb26": [2.47, 2.49]}, "ligands'_bonds_to_metal_atoms_Å": ["CH₃: C80–Pb26 2.28", "CH₃: C84–Pb26 2.35"], "rise_from_its_starting_place_Å": 0.05, "bader_charges_e": {"Pb26": 0.94, "C80": -0.29, "C84": -0.36, "sum over the ligands": -0.81}, "gap_eV": {"r²SCAN+rVV10": 3.04, "HSE06-D3(BJ)": 3.62}, "band_edges_from_the_vacuum_eV": {"r²SCAN+rVV10": {"highest_filled": -5.09, "lowest_empty": -2.05}, "HSE06-D3(BJ)": {"highest_filled": -5.39, "lowest_empty": -1.77}}, "dipole_e_Å": 0.01, "positions_Å": "Pb20 8.38 7.11 13.34; Pb26 5.15 7.43 13.44; F63 4.28 9.57 12.55; F70 6.47 5.61 14.50; C80 3.13 6.80 14.27; H81 2.64 7.64 14.75; H82 2.56 6.44 13.41; H83 3.31 6.00 14.99; C84 5.65 8.57 15.43; H85 5.54 7.79 16.19; H86 6.66 8.98 15.54; H87 4.92 9.36 15.64"}, {"state": "CH₄", "formula": "CH₄", "bonded_neighbours_Å": {"H1": "C2 1.09"}, "bader_charges_e": {"H1": -0.01, "C2": 0.02}}, {"state": "HF", "formula": "HF", "bonded_neighbours_Å": {"H1": "F2 0.92"}, "bader_charges_e": {"H1": 0.72, "F2": -0.72}}, {"state": "the surface without its Pb atom and 2 F", "formula": "Pb₂₆F₅₂", "other_starts_relaxed_by_dft_lie_higher_by_eV": [0.0, 0.25, 0.3, 0.65], "bonded_neighbours_Å": {"F50": "Pb20 2.33, Pb26 2.54, Pb12 2.54", "F45": "Pb12 2.37, Pb16 2.39, Pb5 2.52", "F58": "Pb25 2.28, Pb16 2.54, Pb19 2.54", "F63": "Pb26 2.42, Pb24 2.44", "Pb12": "F45 2.37, F35 2.44, F46 2.49, F50 2.54, F53 2.55, F48 2.58", "Pb26": "F53 2.32, F63 2.42, F42 2.43, F28 2.47, F50 2.54", "Pb16": "F45 2.39, F47 2.47, F58 2.54, F33 2.54, F48 2.55, F57 2.61", "Pb19": "F60 2.29, F57 2.37, F69 2.42, F62 2.50, F67 2.51, F58 2.54"}, "gap_eV": {"r²SCAN+rVV10": 4.49, "HSE06-D3(BJ)": 5.12}, "dipole_e_Å": 0.52, "positions_Å": "Pb12 6.17 8.35 10.04; Pb16 4.12 4.87 10.03; Pb19 6.11 3.58 13.36; Pb26 6.07 10.81 13.14; F45 4.17 7.19 10.60; F50 6.45 8.37 12.56; F58 3.92 4.55 12.54; F63 3.94 10.31 12.09"}, {"state": "Pb(CH₃)₂", "formula": "PbC₂H₆", "bonded_neighbours_Å": {"Pb1": "C2 2.29, C6 2.29"}, "bader_charges_e": {"Pb1": 0.8, "C2": -0.35, "C6": -0.35}, "homo_lumo_gap_eV": {"r²SCAN+rVV10": 2.48, "HSE06-D3(BJ)": 3.03}, "positions_Å": "Pb1 8.87 8.34 9.39; C2 8.90 7.30 7.35; H3 7.88 6.97 7.11; H4 9.20 8.03 6.60; H5 9.57 6.44 7.32; C6 7.30 9.82 8.63; H7 6.42 9.26 8.30; H8 7.00 10.55 9.38; H9 7.70 10.34 7.76"}, {"state": "PbF₂", "formula": "PbF₂", "bonded_neighbours_Å": {"Pb1": "F2 2.04, F3 2.04"}, "bader_charges_e": {"Pb1": 1.42, "F3": -0.71}}, {"state": "Al(CH₃)₃", "formula": "AlC₃H₉", "bonded_neighbours_Å": {"Al1": "C2 1.95, C10 1.95, C6 1.95"}, "bader_charges_e": {"Al1": 2.35, "C10": -0.75}}, {"state": "AlF(CH₃)₂", "formula": "AlC₂H₆F", "bonded_neighbours_Å": {"Al1": "F2 1.66, C3 1.94, C7 1.94"}, "bader_charges_e": {"Al1": 2.41, "F2": -0.89, "C7": -0.77}}]}, "notes_on_the_results": {"doubts": ["With a first anionic ligand this site rebuilds locally, which in three cases gained only 0.1 to 0.2 eV in r²SCAN+rVV10. The other methods probably differ mostly over that, and not over the exchange. The vacancy rebuilds likewise.", "In the surface with 2 CH₃ on its Pb atom and 2 F fewer two Pb atoms are only 3.24 Å apart, against 4.13 at the start, so they may have bonded.", "Against the bulk crystal the vacancy costs 0.27 eV in r²SCAN+rVV10 but 0.74 in HSE06-D3(BJ), so its form may be peculiar to the former."]}, "run_times": ["r²SCAN+rVV10 relaxation in our DFT code, with the learned potential PET-MAD choosing the steps, 19 runs (78 to 87 atoms): 27 to 179 s each on 16 vCPUs (AMD EPYC, AMD EPYC 9755, Intel Xeon).", "r²SCAN+rVV10 single point in our DFT code, with a search for lower electronic states, 19 runs (78 to 87 atoms): 44 to 179 s each on 16 vCPUs (AMD EPYC, AMD EPYC 9755, Intel Xeon, Intel Xeon 6975P-C).", "search for low forms with the learned potential PET-MAD and D3(BJ), 7 runs (78 to 87 atoms): 880 to 4,477 s each on 16 vCPUs (AMD EPYC, Intel Xeon).", "search for low forms with the learned potential PET-MAD and D3(BJ) (81 atoms): 1,565 s on 32 vCPUs (AMD EPYC).", "rev-vdW-DF2 single point in our DFT code, with a search for lower electronic states, 5 runs (78 to 87 atoms): 28 to 100 s each on 16 vCPUs (AMD EPYC, AMD EPYC 9755, Intel Xeon).", "RPBE single point in our DFT code, with a search for lower electronic states, 5 runs (78 to 87 atoms): 20 to 96 s each on 16 vCPUs (AMD EPYC, AMD EPYC 9755, Intel Xeon).", "HSE06-D3(BJ) single point in our DFT code, with a search for lower electronic states (81 atoms): 15 s on one H200.", "ωB97M-V single point in our DFT code, with a search for lower electronic states (81 atoms): 24 s on one H200.", "HSE06-D3(BJ) single point in our DFT code, with a search for lower electronic states, 2 runs (84 to 87 atoms): 14 to 15 s each on one H100.", "ωB97M-V single point in our DFT code, with a search for lower electronic states, 2 runs (84 to 87 atoms): 35 to 41 s each on one H100.", "search for a molecule's low forms with the learned potential OrbMol-v2, 6 runs (2 to 13 atoms): 12 to 38 s each on 8 vCPUs (AMD EPYC).", "r²SCAN+rVV10 relaxation of a molecule in our DFT code, with the learned potential OrbMol-v2 choosing the steps, 6 runs (2 to 13 atoms): 12 to 88 s each on 16 vCPUs (AMD EPYC, Intel Xeon).", "r²SCAN+rVV10 single point of a molecule in our DFT code, with a search for lower electronic states, 6 runs (2 to 13 atoms): 32 to 85 s each on 8 vCPUs (AMD EPYC, AMD EPYC 9755).", "rev-vdW-DF2 single point of a molecule in our DFT code, with a search for lower electronic states, 6 runs (2 to 13 atoms): 18 to 81 s each on 8 vCPUs (AMD EPYC, Intel Xeon).", "RPBE single point of a molecule in our DFT code, with a search for lower electronic states, 6 runs (2 to 13 atoms): 9 to 19 s each on 8 vCPUs (AMD EPYC).", "HSE06-D3(BJ) single point of a molecule in our DFT code, with a search for lower electronic states, 6 runs (2 to 13 atoms): 19 to 41 s each on 8 vCPUs (AMD EPYC).", "ωB97M-V single point of a molecule in our DFT code, with a search for lower electronic states, 3 runs (2 to 5 atoms): 59 to 72 s each on 8 vCPUs (AMD EPYC).", "HSE06-D3(BJ) single point in our DFT code, with a search for lower electronic states, 2 runs (78 atoms): 215 to 240 s each on 16 vCPUs (AMD EPYC, Intel Xeon).", "ωB97M-V single point in our DFT code, with a search for lower electronic states, 2 runs (78 atoms): 527 to 696 s each on 16 vCPUs (AMD EPYC).", "a run of our DFT code that needed more memory, 3 runs (9 to 13 atoms): 31 to 144 s each on 8 vCPUs (AMD EPYC, Intel Xeon).", "ωB97M-V single point of a molecule in our DFT code, with a search for lower electronic states (9 atoms): 15 s on one H100.", "ωB97M-V single point of a molecule in our DFT code, with a search for lower electronic states, 2 runs (10 to 13 atoms): 19 s each on one H200.", "r²SCAN+rVV10 single point of the bulk crystal in our DFT code, with a search for lower electronic states (3 atoms): 4 s on 16 vCPUs (AMD EPYC).", "rev-vdW-DF2 single point of the bulk crystal in our DFT code, with a search for lower electronic states (3 atoms): 3 s on 16 vCPUs (AMD EPYC).", "RPBE single point of the bulk crystal in our DFT code, with a search for lower electronic states (3 atoms): 3 s on 16 vCPUs (AMD EPYC).", "HSE06-D3(BJ) single point of the bulk crystal in our DFT code, with a search for lower electronic states (3 atoms): 36 s on 16 vCPUs (AMD EPYC).", "ωB97M-V single point of the bulk crystal in our DFT code, with a search for lower electronic states (3 atoms): 15 s on one H200."]}